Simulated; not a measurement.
{"formula": "CsK2Fe3(P2O7)2Cl", "space_group": "P-1", "property": "infrared spectrum", "method": {"name": "r²SCAN+U (U = 2.5 eV on Fe), from the harmonic vibrations at Γ and the Born charges, with those charges from Berry phases, and with the electronic permittivity in HSE06", "program": "dft", "known_error": "In our tests of r²SCAN on 200 measured infrared and Raman lines of 41 crystals, half of the frequencies were within 1.6% and nine in ten within 7%, soft ones worst, but no intensity was compared with a measurement; none of those tests was on a magnet."}, "notes": ["In our tests HSE06's electronic permittivity was 5% below the measured one in MnO, and 7 to 25% below PBEsol+U's in four oxides.", "By symmetry, the optical modes are 33Ag, seen in Raman spectra alone; and 39Au, seen in infrared spectra alone.", "Only a few kinds of bond are examined in naming a mode's motion, so it may also stretch others.", "The lines are at their harmonic, transverse frequencies. Stability away from Γ wasn't calculated. Intensities are areas, averaged over directions and for a mole of the formula as it's written. A relative one has the largest as 100, and is null where symmetry forbids the line. Only the main shares of the kinetic energy are given.", "The remaining notes are on the crystal's structure and ground state.", "In our tests on oxides, the gap in r²SCAN with a U missed measured ones by 0.5 eV on average, and was about as often too wide as too narrow.", "r²SCAN+U can choose the wrong magnetic order, or give one to a crystal that really has none."], "caution": "Some of these results are doubtful; see the notes after them.", "values": {"infrared_active_lines": 39, "strongest_line_cm-1": 1077, "its_intensity_km_per_mol": 2152, "total_intensity_km_per_mol": 14308, "highest_polar_longitudinal_frequency_cm-1": 1249, "lines": [{"frequency_cm-1": 26, "symmetry": "Au", "relative_intensity": 0, "raman_active": false, "kinetic_energy": "Cs 82%"}, {"frequency_cm-1": 53, "symmetry": "Au", "relative_intensity": 0, "raman_active": false, "kinetic_energy": "O 51%, K 22%, Cs 16%"}, {"frequency_cm-1": 66, "symmetry": "Au", "relative_intensity": 1, "raman_active": false, "kinetic_energy": "Cs 41%, Cl 30%"}, {"frequency_cm-1": 70, "symmetry": "Au", "relative_intensity": 0, "raman_active": false, "kinetic_energy": "Cs 56%, O 17%"}, {"frequency_cm-1": 70, "symmetry": "Ag", "relative_intensity": null, "raman_active": true, "kinetic_energy": "O 41%, K 33%"}, {"frequency_cm-1": 76, "symmetry": "Ag", "relative_intensity": null, "raman_active": true, "kinetic_energy": "O 35%, Fe 31%, K 18%"}, {"frequency_cm-1": 80, "symmetry": "Au", "relative_intensity": 1, "raman_active": false, "kinetic_energy": "Cl 46%, Cs 21%, Fe 17%"}, {"frequency_cm-1": 89, "symmetry": "Au", "relative_intensity": 2, "raman_active": false, "kinetic_energy": "Cs 24%, O 23%, K 21%"}, {"frequency_cm-1": 90, "symmetry": "Au", "relative_intensity": 7, "raman_active": false, "kinetic_energy": "Fe 61%, Cl 17%"}, {"frequency_cm-1": 96, "symmetry": "Ag", "relative_intensity": null, "raman_active": true, "kinetic_energy": "O 53%, Fe 18%, K 17%"}, {"frequency_cm-1": 101, "symmetry": "Ag", "relative_intensity": null, "raman_active": true, "kinetic_energy": "K 52%, O 42%"}, {"frequency_cm-1": 116, "symmetry": "Au", "relative_intensity": 0, "raman_active": false, "kinetic_energy": "K 46%, O 27%"}, {"frequency_cm-1": 118, "symmetry": "Ag", "relative_intensity": null, "raman_active": true, "kinetic_energy": "O 69%, Fe 17%"}, {"frequency_cm-1": 122, "symmetry": "Au", "relative_intensity": 4, "raman_active": false, "kinetic_energy": "O 44%, Fe 23%"}, {"frequency_cm-1": 126, "symmetry": "Ag", "relative_intensity": null, "raman_active": true, "kinetic_energy": "O 59%, P 19%", "motion": "turns P₂O₇ groups"}, {"frequency_cm-1": 141, "symmetry": "Au", "relative_intensity": 3, "raman_active": false, "kinetic_energy": "O 59%"}, {"frequency_cm-1": 142, "symmetry": "Ag", "relative_intensity": null, "raman_active": true, "kinetic_energy": "K 91%"}, {"frequency_cm-1": 147, "symmetry": "Au", "relative_intensity": 4, "raman_active": false, "kinetic_energy": "O 53%, K 22%"}, {"frequency_cm-1": 150, "symmetry": "Au", "relative_intensity": 1, "raman_active": false, "kinetic_energy": "O 31%, K 29%, Fe 23%"}, {"frequency_cm-1": 151, "symmetry": "Ag", "relative_intensity": null, "raman_active": true, "kinetic_energy": "O 64%, P 21%", "motion": "turns P₂O₇ groups"}, {"frequency_cm-1": 166, "symmetry": "Au", "relative_intensity": 3, "raman_active": false, "kinetic_energy": "Cl 43%, O 32%, Fe 17%"}, {"frequency_cm-1": 167, "symmetry": "Ag", "relative_intensity": null, "raman_active": true, "kinetic_energy": "O 43%, K 41%"}, {"frequency_cm-1": 179, "symmetry": "Ag", "relative_intensity": null, "raman_active": true, "kinetic_energy": "O 54%, P 25%, Fe 15%", "motion": "shifts P₂O₇ groups"}, {"frequency_cm-1": 183, "symmetry": "Au", "relative_intensity": 7, "raman_active": false, "kinetic_energy": "Fe 41%, Cl 22%, K 21%"}, {"frequency_cm-1": 188, "symmetry": "Au", "relative_intensity": 8, "raman_active": false, "kinetic_energy": "Cl 50%, K 23%, Fe 17%"}, {"frequency_cm-1": 199, "symmetry": "Ag", "relative_intensity": null, "raman_active": true, "kinetic_energy": "O 62%, Fe 20%"}, {"frequency_cm-1": 200, "symmetry": "Au", "relative_intensity": 14, "raman_active": false, "kinetic_energy": "O 49%, Fe 29%"}, {"frequency_cm-1": 202, "symmetry": "Ag", "relative_intensity": null, "raman_active": true, "kinetic_energy": "O 54%, Fe 23%"}, {"frequency_cm-1": 210, "symmetry": "Au", "relative_intensity": 5, "raman_active": false, "kinetic_energy": "O 50%, Fe 30%"}, {"frequency_cm-1": 222, "symmetry": "Ag", "relative_intensity": null, "raman_active": true, "kinetic_energy": "O 51%, Fe 39%"}, {"frequency_cm-1": 225, "symmetry": "Au", "relative_intensity": 3, "raman_active": false, "kinetic_energy": "Fe 65%, O 24%"}, {"frequency_cm-1": 244, "symmetry": "Au", "relative_intensity": 13, "raman_active": false, "kinetic_energy": "O 48%, Fe 38%"}, {"frequency_cm-1": 280, "symmetry": "Ag", "relative_intensity": null, "raman_active": true, "kinetic_energy": "O 75%, Fe 23%", "motion": "bends P₂O₇ groups"}, {"frequency_cm-1": 286, "symmetry": "Au", "relative_intensity": 17, "raman_active": false, "kinetic_energy": "O 69%, Fe 25%", "motion": "bends P₂O₇ groups"}, {"frequency_cm-1": 291, "symmetry": "Ag", "relative_intensity": null, "raman_active": true, "kinetic_energy": "O 51%, Fe 40%"}, {"frequency_cm-1": 304, "symmetry": "Au", "relative_intensity": 11, "raman_active": false, "kinetic_energy": "O 61%, Fe 33%"}, {"frequency_cm-1": 322, "symmetry": "Ag", "relative_intensity": null, "raman_active": true, "kinetic_energy": "O 87%", "motion": "bends P₂O₇ groups"}, {"frequency_cm-1": 329, "symmetry": "Au", "relative_intensity": 2, "raman_active": false, "kinetic_energy": "O 92%", "motion": "bends P₂O₇ groups"}, {"frequency_cm-1": 336, "symmetry": "Ag", "relative_intensity": null, "raman_active": true, "kinetic_energy": "O 91%", "motion": "bends P₂O₇ groups"}, {"frequency_cm-1": 340, "symmetry": "Au", "relative_intensity": 1, "raman_active": false, "kinetic_energy": "O 82%, P 15%", "motion": "bends P₂O₇ groups"}, {"frequency_cm-1": 389, "symmetry": "Ag", "relative_intensity": null, "raman_active": true, "kinetic_energy": "O 80%, P 20%", "motion": "bends P₂O₇ groups"}, {"frequency_cm-1": 393, "symmetry": "Au", "relative_intensity": 4, "raman_active": false, "kinetic_energy": "O 76%", "motion": "bends P₂O₇ groups"}, {"frequency_cm-1": 445, "symmetry": "Ag", "relative_intensity": null, "raman_active": true, "kinetic_energy": "O 90%", "motion": "bends P₂O₇ groups"}, {"frequency_cm-1": 447, "symmetry": "Au", "relative_intensity": 2, "raman_active": false, "kinetic_energy": "O 88%", "motion": "bends P₂O₇ groups"}, {"frequency_cm-1": 480, "symmetry": "Au", "relative_intensity": 4, "raman_active": false, "kinetic_energy": "O 83%, P 17%", "motion": "bends P₂O₇ groups"}, {"frequency_cm-1": 480, "symmetry": "Ag", "relative_intensity": null, "raman_active": true, "kinetic_energy": "O 86%", "motion": "bends P₂O₇ groups"}, {"frequency_cm-1": 507, "symmetry": "Ag", "relative_intensity": null, "raman_active": true, "kinetic_energy": "O 77%, P 22%", "motion": "bends P₂O₇ groups"}, {"frequency_cm-1": 508, "symmetry": "Au", "relative_intensity": 0, "raman_active": false, "kinetic_energy": "O 76%, P 22%", "motion": "bends P₂O₇ groups"}, {"frequency_cm-1": 520, "symmetry": "Ag", "relative_intensity": null, "raman_active": true, "kinetic_energy": "O 71%, P 28%", "motion": "bends P₂O₇ groups"}, {"frequency_cm-1": 526, "symmetry": "Au", "relative_intensity": 2, "raman_active": false, "kinetic_energy": "O 71%, P 26%", "motion": "bends P₂O₇ groups"}, {"frequency_cm-1": 547, "symmetry": "Au", "relative_intensity": 42, "raman_active": false, "kinetic_energy": "O 67%, P 31%", "motion": "bends P₂O₇ groups"}, {"frequency_cm-1": 551, "symmetry": "Ag", "relative_intensity": null, "raman_active": true, "kinetic_energy": "O 65%, P 32%", "motion": "bends P₂O₇ groups"}, {"frequency_cm-1": 580, "symmetry": "Au", "relative_intensity": 25, "raman_active": false, "kinetic_energy": "O 69%, P 27%", "motion": "bends P₂O₇ groups"}, {"frequency_cm-1": 582, "symmetry": "Ag", "relative_intensity": null, "raman_active": true, "kinetic_energy": "O 69%, P 26%", "motion": "bends P₂O₇ groups"}, {"frequency_cm-1": 621, "symmetry": "Au", "relative_intensity": 1, "raman_active": false, "kinetic_energy": "O 80%, P 19%", "motion": "bends P₂O₇ groups"}, {"frequency_cm-1": 622, "symmetry": "Ag", "relative_intensity": null, "raman_active": true, "kinetic_energy": "O 80%, P 19%", "motion": "bends P₂O₇ groups"}, {"frequency_cm-1": 741, "symmetry": "Au", "relative_intensity": 16, "raman_active": false, "kinetic_energy": "O 51%, P 48%", "motion": "stretches P–O symmetrically"}, {"frequency_cm-1": 757, "symmetry": "Ag", "relative_intensity": null, "raman_active": true, "kinetic_energy": "O 56%, P 44%", "motion": "stretches P–O symmetrically"}, {"frequency_cm-1": 874, "symmetry": "Ag", "relative_intensity": null, "raman_active": true, "kinetic_energy": "O 80%, P 20%", "motion": "stretches P–O antisymmetrically"}, {"frequency_cm-1": 876, "symmetry": "Au", "relative_intensity": 74, "raman_active": false, "kinetic_energy": "O 80%, P 20%", "motion": "stretches P–O antisymmetrically"}, {"frequency_cm-1": 980, "symmetry": "Au", "relative_intensity": 25, "raman_active": false, "kinetic_energy": "O 89%", "motion": "stretches P–O"}, {"frequency_cm-1": 988, "symmetry": "Ag", "relative_intensity": null, "raman_active": true, "kinetic_energy": "O 94%", "motion": "stretches P–O"}, {"frequency_cm-1": 1024, "symmetry": "Au", "relative_intensity": 65, "raman_active": false, "kinetic_energy": "O 77%, P 23%", "motion": "stretches P–O"}, {"frequency_cm-1": 1039, "symmetry": "Ag", "relative_intensity": null, "raman_active": true, "kinetic_energy": "O 60%, P 40%", "motion": "stretches P–O antisymmetrically"}, {"frequency_cm-1": 1051, "symmetry": "Ag", "relative_intensity": null, "raman_active": true, "kinetic_energy": "O 81%, P 19%", "motion": "stretches P–O symmetrically"}, {"frequency_cm-1": 1052, "symmetry": "Au", "relative_intensity": 24, "raman_active": false, "kinetic_energy": "O 68%, P 32%", "motion": "stretches P–O"}, {"frequency_cm-1": 1077, "symmetry": "Au", "relative_intensity": 100, "raman_active": false, "kinetic_energy": "O 59%, P 41%", "motion": "stretches P–O antisymmetrically"}, {"frequency_cm-1": 1086, "symmetry": "Ag", "relative_intensity": null, "raman_active": true, "kinetic_energy": "O 58%, P 42%", "motion": "stretches P–O antisymmetrically"}, {"frequency_cm-1": 1148, "symmetry": "Ag", "relative_intensity": null, "raman_active": true, "kinetic_energy": "O 59%, P 41%", "motion": "stretches P–O antisymmetrically"}, {"frequency_cm-1": 1161, "symmetry": "Au", "relative_intensity": 80, "raman_active": false, "kinetic_energy": "O 58%, P 42%", "motion": "stretches P–O antisymmetrically"}, {"frequency_cm-1": 1197, "symmetry": "Au", "relative_intensity": 92, "raman_active": false, "kinetic_energy": "O 58%, P 42%", "motion": "stretches P–O antisymmetrically"}, {"frequency_cm-1": 1254, "symmetry": "Ag", "relative_intensity": null, "raman_active": true, "kinetic_energy": "O 57%, P 43%", "motion": "stretches P–O antisymmetrically"}]}, "structure": {"cell": {"a": 5.331, "b": 7.61, "c": 9.647, "alpha": 79.94, "beta": 76.11, "gamma": 89.6}, "sites": [["Cs", "1a", 0, 0, 0], ["K", "2i", 0.1472, 0.5907, 0.6699], ["Fe", "1e", 0.5, 0.5, 0], ["Fe", "2i", 0.1714, 0.1093, 0.588], ["P", "2i", 0.3671, 0.7107, 0.2988], ["P", "2i", 0.4152, 0.0936, 0.2513], ["O", "2i", 0.0844, 0.6986, 0.3836], ["O", "2i", 0.1713, 0.0866, 0.3763], ["O", "2i", 0.3397, 0.9089, 0.6925], ["O", "2i", 0.4067, 0.9054, 0.1931], ["O", "2i", 0.4192, 0.2315, 0.1203], ["O", "2i", 0.425, 0.5752, 0.2], ["O", "2i", 0.4513, 0.2916, 0.6017], ["Cl", "1c", 0, 0.5, 0]], "relaxed_in": "r²SCAN+U (U = 2.5 eV on Fe)", "starting_structure": "a measured one from the Crystallography Open Database"}, "ground_state": {"method": "r²SCAN+U", "program": "dft", "energy_above_hull_meV_per_atom": 0, "magnetic_order": "antiferromagnetic"}, "notes_on_the_results": {"notes": ["The second strongest line, at 1197 cm⁻¹, is 92% as strong as the strongest, so a small error could make them change places.", "The Born charges, as means over directions and each element's atoms, are 1.35 for Cs, 1.21 for K, 2.37 for Fe, 3.44 for P, −1.68 for O and −1.16 for Cl. A line's dipole needn't follow from the mean Born charges, since their principal values run from 1.79 to 2.86 for Fe, from −2.91 to −1.03 for O and from −1.64 to −0.89 for Cl."]}, "run_times": {"this_property": ["r²SCAN+U finite-difference Γ-point phonons with their ground state (50 atoms, 12 k-points, spin-polarised): 3.0 h on 16 vCPUs (Intel Xeon).", "r²SCAN+U single point with Berry-phase polarisation, 76 runs (50 atoms, 3×3×3 k-mesh, spin-polarised): 30 s to 3.0 min each on 16 vCPUs, summing to 2.4 h.", "HSE06 single point (50 atoms, 6 k-points, spin-polarised): 41 min on 16 vCPUs (Intel Xeon).", "HSE06 DFPT permittivity and Born charges with their ground state (50 atoms, 6 k-points, further k-points of its own for the field's response, spin-polarised): 20 min on 32 vCPUs (Intel Xeon).", "Together these used 108 vCPU-hours."]}}